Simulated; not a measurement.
{"formula": "C9H5N3", "space_group": "P2_1/c", "property": "Bader charges", "method": {"name": "r²SCAN+rVV10, with Bader's analysis of the density", "program": "our DFT code", "known_error": "In our tests on over 100 crystals, our DFT code's and VASP's mean charges of an element differed by 0.01 e in the median, and by about 0.3 e at most, in perchlorates, where our DFT code's match a calculation with all the electrons."}, "notes": ["Sites are numbered by element in the order of the structure's list, and are given only where an element's atoms differ by 0.05 e or more.", "A Bader charge is not an oxidation state: in a salt it's usually smaller, and in an alloy it also counts how the atoms share the space.", "Our own script averages the atoms' charges, and gives any maximum of the density on a bond between two like atoms of a non-metal or metalloid to those atoms.", "The remaining notes are on the crystal's structure and ground state.", "In a crystal of molecules, the gap in r²SCAN+rVV10 was typically 35 to 45% narrower than by G₀W₀ in our tests."], "values": {"mean_charges_e": {"C": 0.36, "H": 0.1, "N": -1.25}, "charges_of_unlike_sites_e": {"C1": -0.02, "C2": -0.03, "C3": -0.01, "C4": 0.52, "C5": 0.64, "C6": -0.01, "C7": 0.95, "C8": 0.51, "C9": 0.71}, "mean_basin_volumes_Å3": {"C": 9.7, "H": 6.4, "N": 18.2}}, "structure": {"cell": {"a": 3.74, "b": 18.731, "c": 10.029, "beta": 92.03}, "sites": [["C", "4e", 0.0531, 0.1709, 0.4206], ["C", "4e", 0.1231, 0.1057, 0.4776], ["C", "4e", 0.1654, 0.2346, 0.4849], ["C", "4e", 0.3147, 0.1023, 0.6015], ["C", "4e", 0.3136, 0.6026, 0.6631], ["C", "4e", 0.3532, 0.233, 0.6048], ["C", "4e", 0.3509, 0.028, 0.1642], ["C", "4e", 0.4341, 0.167, 0.6653], ["C", "4e", 0.4354, 0.5389, 0.7265], ["H", "4e", 0.0303, 0.0564, 0.4315], ["H", "4e", 0.0947, 0.6743, 0.1741], ["H", "4e", 0.0989, 0.215, 0.9379], ["H", "4e", 0.1634, 0.6002, 0.5685], ["H", "4e", 0.4412, 0.2183, 0.1543], ["N", "4e", 0.2703, 0.0805, 0.1102], ["N", "4e", 0.3769, 0.6653, 0.7168], ["N", "4e", 0.3819, 0.0381, 0.6582]], "relaxed_in": "r²SCAN+rVV10", "starting_structure": "a measured one from the Crystallography Open Database"}, "ground_state": {"method": "r²SCAN+rVV10", "program": "our DFT code", "energy_above_hull_meV_per_atom": 285, "magnetic_order": "none"}, "run_times": {"this_property": ["Our DFT code, r²SCAN+rVV10 single point with Bader charges (68 atoms, 54 k-points): 45 s on 16 vCPUs (Intel Xeon)."]}}